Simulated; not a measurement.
{"formula": "V2O2IBr", "space_group": "Pmm2", "property": "Bader charges", "method": {"name": "r²SCAN+U+rVV10 (U = 1 eV on V), with Bader's analysis of the density", "program": "our DFT code", "known_error": "In our tests on over 100 crystals, our DFT code's and VASP's mean charges of an element differed by 0.01 e in the median, and by about 0.3 e at most, in perchlorates, where our DFT code's match a calculation with all the electrons."}, "notes": ["Sites are numbered by element in the order of the structure's list, and are given only where an element's atoms differ by 0.05 e or more.", "A Bader charge is not an oxidation state: in a salt it's usually smaller, and in an alloy it also counts how the atoms share the space.", "Our own script averages the atoms' charges, and gives any maximum of the density on a bond between two like atoms of a non-metal or metalloid to those atoms.", "The values leave out spin–orbit coupling.", "The remaining notes are on the crystal's structure and ground state.", "In our tests on oxides, the gap in r²SCAN with a U missed measured ones by 0.5 eV on average, and was about as often too wide as too narrow.", "r²SCAN+U+rVV10 can choose the wrong magnetic order, or give one to a crystal that really has none."], "caution": "The crystal's structure or ground state is in some doubt; see the notes after the results.", "values": {"mean_charges_e": {"V": 1.82, "O": -1.29, "I": -0.47, "Br": -0.59}, "charges_of_unlike_sites_e": {"V1": 1.86, "V2": 1.78}, "mean_basin_volumes_Å3": {"V": 9.1, "O": 12.4, "I": 39.4, "Br": 33.6}}, "structure": {"cell": {"a": 3.512, "b": 3.785, "c": 8.728}, "sites": [["V", "1a", 0, 0, 0], ["V", "1d", 0.5, 0.5, 0.1994], ["O", "1b", 0, 0.5, 0.0616], ["O", "1c", 0.5, 0, 0.1371], ["I", "1b", 0, 0.5, 0.4365], ["Br", "1c", 0.5, 0, 0.7895]], "relaxed_in": "r²SCAN+U+rVV10 (U = 1 eV on V)", "starting_structure": "a calculated one from the Open Quantum Materials Database"}, "ground_state": {"method": "r²SCAN+U+rVV10", "program": "our DFT code", "energy_above_hull_meV_per_atom": 43, "magnetic_order": "antiferromagnetic"}, "notes_on_the_results": {"notes": ["The remaining notes are on the crystal's structure and ground state.", "In its magnetic order, a distortion shifts atoms by up to 0.02 Å, which is averaged out in the structure that is given."]}, "run_times": {"this_property": ["Our DFT code, r²SCAN+U+rVV10 single point with Bader charges (24 atoms, 96 k-points, spin-polarised): 75 s on 16 vCPUs (Intel Xeon)."]}}